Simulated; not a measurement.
{"formula": "C3H9AlCl2OSi", "space_group": "P2_1/c", "property": "refractive index and optical absorption", "method": {"name": "r²SCAN+rVV10 by independent particles, moved to HSE06's gap, without excitons, local fields, phonons or spin–orbit coupling", "program": "dft", "known_error": "In our tests on three crystals of molecules or rare-gas atoms the refractive index was 6 to 9% too high, partly because their relaxed cells are denser than the measured ones."}, "notes": ["The onsets rest on HSE06's gap, which is too narrow in such crystals, and leave out excitons, which lower a real edge and so take back much of that error, or reverse it. In our two tests, that gap lay 0.3 and 0.4 eV above the measured edge of absorption.", "The remaining notes are on the crystal's structure and ground state.", "In a crystal of molecules, the gap in r²SCAN+rVV10 was typically 35 to 45% narrower than by G₀W₀ in our tests."], "structure": {"cell": {"a": 6.713, "b": 9.236, "c": 14.397, "beta": 105.31}, "sites": [["Al", "4e", 0.0321, 0.0617, 0.4216], ["H", "4e", 0.0404, 0.0274, 0.1494], ["H", "4e", 0.0998, 0.6051, 0.4609], ["H", "4e", 0.1284, 0.6742, 0.3502], ["H", "4e", 0.1895, 0.1178, 0.7672], ["H", "4e", 0.3072, 0.1361, -0.0137], ["H", "4e", 0.3909, 0.2456, 0.7901], ["H", "4e", 0.4216, 0.0791, 0.735], ["H", "4e", 0.4602, 0.0794, 0.0993], ["H", "4e", 0.5069, 0.2497, 0.053], ["Si", "4e", 0.1989, 0.2447, 0.6182], ["C", "4e", 0.0181, 0.6293, 0.3862], ["C", "4e", 0.3113, 0.1644, 0.7387], ["C", "4e", 0.3861, 0.1739, 0.0588], ["O", "4e", 0.0967, 0.0973, 0.5492], ["Cl", "4e", 0.1633, 0.7231, 0.1563], ["Cl", "4e", 0.2848, 0.0032, 0.3689]], "relaxed_in": "r²SCAN+rVV10", "starting_structure": "a measured one from the Crystallography Open Database"}, "values": {"refractive_index_at_long_wavelengths": 1.55, "electronic_permittivity": 2.41, "refractive_index_at_589_nm": 1.57, "refractive_index_at_589_nm_by_polarisation": {"at 26° from c": 1.56, "along b": 1.56, "at 10° from a": 1.58}, "birefringence_at_long_wavelengths": 0.019, "birefringence_at_589_nm": 0.02, "abbe_number": 58, "onset_of_direct_absorption_at_1_per_μm_eV": 7.21, "onset_above_band_gap_eV": 0.28, "onset_of_direct_absorption_at_10_per_μm_eV": 8.19, "direct_absorption_at_589_nm_per_μm": 0, "efficiency_of_an_ideal_solar_cell_0.5_μm_thick_by_direct_absorption_percent": 0.0}, "ground_state": {"method": "r²SCAN+rVV10", "program": "dft", "energy_above_hull_meV_per_atom": 16, "magnetic_order": "none"}, "notes_on_the_results": {"notes": ["Every transition is moved up by 0.90 eV, which makes the least direct gap 6.93 eV, as in HSE06. That is also its band gap.", "The transition across r²SCAN+rVV10's least direct gap, at Γ, is forbidden or nearly so: its Kane energy 2|p|²/m is under 0.01 eV. The first transition at that point whose mean Kane energy is 1 eV or more lies 0.90 eV higher.", "Some polarisation reaches 1 per μm at 7.06 eV, and at 7.38 eV all of them do, a spread of 0.33 eV. The first polarisation lies at 8° from a and the last along b, 90° apart.", "Up to 14 eV, the mean ε₂, smoothed by 0.1 eV, has peaks of 2.5 at 9.5 eV and 3.9 at 12.0 eV.", "The remaining notes are on the crystal's structure and ground state.", "Its volume ends 6% smaller than in the measured structure from which it began. The calculation leaves out thermal and zero-point expansion."]}, "run_times": {"this_property": ["HSE06 single point with band energies (68 atoms, 6 k-points, bands at 6 k-points): 31 s on 32 vCPUs (AMD EPYC).", "r²SCAN+rVV10 single point with independent-particle optics (68 atoms, 24 k-points, 12-point k-mesh for the optics, 298 bands, k·p interpolation between the k-points): 51 s on 16 vCPUs (AMD EPYC).", "r²SCAN+rVV10 single point with independent-particle optics (68 atoms, 24 k-points, 1 k-point for the optics, 132 empty bands): 41 s on 16 vCPUs (AMD EPYC).", "Together these used 41 vCPU-minutes."]}}